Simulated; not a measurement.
{"formula": "Fe2(SeO3)3·H2O", "space_group": "P2_1/c", "property": "refractive index and optical absorption", "method": {"name": "r²SCAN+U by independent particles, moved to HSE06's gap, without excitons, local fields, phonons or spin–orbit coupling", "program": "dft", "known_error": "We have no test on magnets, and in our tests on 54 other crystals with direct gaps over 1.2 eV, it missed the refractive index measured below the gap by 3% on average."}, "notes": ["In a magnet one shift for all transitions is crude, and those within an ion's own shell, which colour many such crystals, are missing.", "The onsets share the error of HSE06's gap. In our tests on 44 magnetic insulators of 3d metals, HSE06 missed the measured gap, mostly an edge of absorption, by 0.7 eV on average, and was usually too wide.", "Coordinates of k are in the reciprocal axes of the conventional cell.", "The remaining notes are on the crystal's structure and ground state.", "In our tests on oxides, the gap in r²SCAN with a U missed measured ones by 0.5 eV on average, and was about as often too wide as too narrow.", "r²SCAN+U can choose the wrong magnetic order, or give one to a crystal that really has none."], "values": {"refractive_index_at_long_wavelengths": 1.91, "electronic_permittivity": 3.64, "refractive_index_at_589_nm": 1.97, "refractive_index_at_589_nm_by_polarisation": {"at 44° from c": 1.89, "along b": 1.98, "at 17° from a": 2.05}, "birefringence_at_long_wavelengths": 0.148, "birefringence_at_589_nm": 0.166, "abbe_number": 17, "onset_of_direct_absorption_at_1_per_μm_eV": 3.64, "onset_above_band_gap_eV": 0.04, "onset_of_direct_absorption_at_10_per_μm_eV": 3.74, "direct_absorption_at_589_nm_per_μm": 0, "efficiency_of_an_ideal_solar_cell_0.5_μm_thick_by_direct_absorption_percent": 0.8}, "structure": {"cell": {"a": 7.968, "b": 10.013, "c": 12.797, "beta": 117.54}, "sites": [["Fe", "4e", 0.0315, 0.2282, 0.2269], ["Fe", "4e", 0.466, 0.2357, 0.269], ["H", "4e", 0.2664, 0.7379, 0.5121], ["H", "4e", 0.4468, 0.6868, 0.505], ["Se", "4e", 0.1311, 0.1696, 0.0019], ["Se", "4e", 0.1834, 0.5153, 0.1963], ["Se", "4e", 0.33, 0.5538, 0.8288], ["O", "4e", 0.0129, 0.7278, 0.442], ["O", "4e", 0.0767, 0.2194, 0.3915], ["O", "4e", 0.1199, 0.6054, 0.8163], ["O", "4e", 0.1759, 0.6, 0.3098], ["O", "4e", 0.2623, 0.1394, 0.7689], ["O", "4e", 0.2591, 0.1038, 0.2644], ["O", "4e", 0.3356, 0.6398, 0.7164], ["O", "4e", 0.3493, 0.2317, 0.0968], ["O", "4e", 0.387, 0.5705, 0.2013], ["O", "4e", 0.404, 0.7508, 0.5439]], "relaxed_in": "r²SCAN+U (U = 2.5 eV on Fe)", "starting_structure": "a calculated one from the Materials Project"}, "ground_state": {"method": "r²SCAN+U", "program": "dft", "energy_above_hull_meV_per_atom": 0, "magnetic_order": "antiferromagnetic"}, "notes_on_the_results": {"notes": ["Every transition is moved up by 0.96 eV, which makes the least direct gap 3.60 eV, as in HSE06. That is also its band gap.", "The transition across r²SCAN+U's least direct gap, at the zone-boundary point k = (0.5, 0, 0), is weak: its Kane energy 2|p|²/m is 0.08 eV, as a mean over polarisations. That is summed over the 5 transitions within about 0.03 eV of the lowest. The first transition at that point whose mean Kane energy is 1 eV or more lies 1.53 eV higher.", "The polarisations' onsets lie close together: their spread, from where one reaches 1 per μm to where all do, is 0.01 eV.", "Up to 11 eV, the mean ε₂, smoothed by 0.1 eV, has peaks of 2.1 at 4.0 eV, 2.5 at 4.9 eV and 3.7 at 7.6 eV."]}, "run_times": {"this_property": ["HSE06 single point with band energies (68 atoms, 6 k-points, bands at 6 k-points, spin-polarised): 1.9 min on 32 vCPUs (AMD EPYC).", "r²SCAN+U single point with independent-particle optics (68 atoms, 40 k-points, 520 bands, k·p interpolation between the k-points, spin-polarised): 6.5 min on 16 vCPUs (Intel Xeon).", "r²SCAN+U single point with independent-particle optics (68 atoms, 40 k-points, 1 k-point for the optics, 144 empty bands, spin-polarised): 16 min on 16 vCPUs (Intel Xeon).", "Together these used 7.0 vCPU-hours."]}}